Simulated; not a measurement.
{"formula": "ScAg2Au", "space_group": "I-4m2", "property": "Bader charges", "method": {"name": "r²SCAN, with Bader's analysis of the density", "program": "our DFT code", "known_error": "In our tests on over 100 crystals, our DFT code's and VASP's mean charges of an element differed by 0.01 e in the median, and by about 0.3 e at most, in perchlorates, where our DFT code's match a calculation with all the electrons."}, "notes": ["Sites are numbered by element in the order of the structure's list, and are given only where an element's atoms differ by 0.05 e or more.", "A Bader charge is not an oxidation state: in a salt it's usually smaller, and in an alloy it also counts how the atoms share the space.", "Our own script averages the atoms' charges, and gives any maximum of the density on a bond between two like atoms of a non-metal or metalloid to those atoms.", "Electrons between the atoms, as in an electride, count as an atom's unless the density has a maximum there.", "The values leave out spin–orbit coupling."], "values": {"mean_charges_e": {"Sc": 1.66, "Ag": -0.33, "Au": -1.0}, "charges_of_unlike_sites_e": {"Ag1": -0.29, "Ag2": -0.37}, "mean_basin_volumes_Å3": {"Sc": 10.9, "Ag": 18.9, "Au": 23.3}}, "structure": {"cell": {"a": 4.254, "c": 7.963}, "sites": [["Sc", "2a", 0, 0, 0], ["Ag", "2b", 0, 0, 0.5], ["Ag", "2c", 0, 0.5, 0.25], ["Au", "2d", 0, 0.5, 0.75]], "relaxed_in": "r²SCAN", "starting_structure": "a calculated one from the Alexandria database"}, "ground_state": {"method": "r²SCAN", "program": "our DFT code", "energy_above_hull_meV_per_atom": 73, "magnetic_order": "none"}, "run_times": {"this_property": ["Our DFT code, r²SCAN single point with Bader charges (4 atoms, 3,456 k-points): 58 s on 4 vCPUs (Intel Xeon)."]}}